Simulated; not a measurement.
{"material": "amorphous SiO₂/largely crystalline HfO₂ with an oxide layer of 50% Cs and 50% Te", "family": "dipole layers between amorphous silica and largely crystalline hafnia", "design": {"dopant": "Te", "codopant": "Cs", "share": 50}, "added_cations_1e14_per_cm2": {"Cs": 3.63, "Te": 3.63}, "method": "Learned potentials made this structure. NEP89 quenched the two films, and PET-MAD relaxed them, and then, with every mass set to 25 u, melted the middle of the stack at 5000 K, held it at 3200 K for 4.5 ps, cooled it to 1400 K in 9 ps and then to 100 K, and relaxed it. r²SCAN at 500 eV (PAW, Γ point, dipole correction) then relaxed it for up to 12 steps, towards 0.12 eV/Å. Atoms tagged 0 stayed where the potentials put them, and those tagged 2 moved as one body. The undoped stacks' and crystalline oxides' values were calculated beforehand in the DFT code, with the same PAW files. A threshold shift is the vacuum step of a blank, which is the same stack with a layer of HfO₂, less this stack's.", "check_against_measurements": "This method missed its check: for six elements, differences between mean shifts were 0.32 V off, where 0.25 was allowed and predicting no change gives 0.44. That supports a large change's direction, and not its size. The other quantities are unchecked. No measured shift was compared for Cs. No measured shift was compared for Te.", "limits": "There is no silicon channel, gate metal or fixed charge, and the layer was put at the interface by hand. The potentials have no explicit long-range electrostatics. PET-MAD's energies favour large dipoles more than r²SCAN's do, so it probably exaggerates differences between layers. The slab's free faces can set its gap. The melt's height is fixed by an assumed volume for each oxide, which the added thickness mostly repeats.", "note": "This is one small glass. Its step scatters from glass to glass by 0.6 to 1.2 V, depending on the layer, so only the mean of many is a prediction. A state's shares are as the DFT code divides it among the atoms, and another division would give other shares.", "zero_of_the_shifts": "The blank only adds HfO₂ to HfO₂, which should shift nothing, yet its vacuum step lies 0.26 ± 0.05 V from that of the stack with no layer, for an unknown cause. So the zero of these shifts is unsure by about that much, and those from the blank were mostly more negative than the measured ones.", "threshold_shift_of_all_cells_V": {"mean": -1.445, "standard_error": 0.093, "cells": 127, "mean_from_the_stack_with_no_layer": -1.183}, "r2SCAN": {"vacuum_step_hafnia_less_silica_eV": -0.856, "slab_gap_eV": 3.362, "highest_filled_state_shares": {"O": 0.95, "Si": 0.0, "Hf": 0.05, "Cs": 0.0, "Te": 0.0}, "lowest_empty_state_shares": {"O": 0.44, "Si": 0.02, "Hf": 0.01, "Cs": 0.04, "Te": 0.49}, "threshold_shift_V": -1.002, "largest_force_left_eV_per_angstrom": 0.087, "dopants": {"Cs": {"effective_coordination_number": 5.11, "oxygen_bond_angstrom": 3.034, "share_of_its_oxygens_on_Si": 0.71, "share_of_its_oxygens_on_Hf": 0.24}, "Te": {"effective_coordination_number": 3.09, "oxygen_bond_angstrom": 1.919, "share_of_its_oxygens_on_Si": 0.23, "share_of_its_oxygens_on_Hf": 0.62}}, "Si_O_Si_bridges": 45, "oxygens_on_one_Si": 6, "O_O_bonds": 0}, "structure_from_the_learned_potentials": {"cell_angstrom": [10.5, 10.5, 31.0], "elements": "O O Si O Si O O O O O Si Si O O O O O O O Si O O Si O O O O O Si O O O O Si O Si O Si O O Si O O O Si O O O Si O Si Si Si Si Si O O O O O O O O O Si Si Si Si O Si O Si Hf O O O Hf Hf O O O O O O Hf Hf O O O O O O O O O O O O O O O Hf Hf O O Hf Hf O O Hf Hf O O O Hf O O Hf Hf Hf O Hf O O O O O Hf O O Hf Hf O Hf O O O O Hf Hf O O Hf Hf O O Cs O Cs O Te O O Cs O O Te O Te Cs O Te", "tags": "000100110111100000111011001101010000010101100100101111111100111110000000112212212121222121111221222222112111122221221122112121122211211112121112111111111111111111", "positions_angstrom": [[3.497, 2.172, 6.592], [4.709, 10.22, 8.919], [0.591, 2.062, 8.954], [7.444, 2.538, 9.819], [2.102, 1.363, 6.602], [1.678, 7.81, 5.494], [0.779, 2.099, 10.565], [2.947, 3.173, 11.726], [9.574, 1.588, 8.61], [8.708, 0.298, 10.69], [6.815, 4.014, 10.101], [9.147, 5.376, 11.887], [5.446, 3.894, 10.995], [1.025, 2.388, 5.936], [9.637, 4.157, 6.685], [4.038, 8.484, 6.146], [7.383, 0.137, 8.561], [5.687, 0.768, 6.752], [4.571, 7.413, 11.276], [3.944, 4.377, 11.368], [9.919, 6.253, 10.739], [10.448, 8.305, 9.227], [4.521, 0.989, 9.906], [7.833, 4.777, 11.084], [1.365, 6.654, 7.874], [8.922, 6.267, 8.305], [8.095, 8.115, 10.063], [2.298, 7.753, 10.153], [2.509, 8.99, 6.252], [0.002, 7.849, 14.193], [2.26, 10.498, 5.727], [2.989, 0.968, 10.316], [4.19, 7.248, 8.522], [8.236, 1.189, 9.429], [9.948, 6.637, 5.959], [6.011, 10.142, 7.893], [7.526, 5.428, 6.265], [3.687, 6.93, 10.005], [5.747, 3.474, 6.666], [5.565, 7.157, 13.721], [4.978, 2.168, 7.206], [8.498, 6.49, 12.943], [9.982, 4.358, 12.722], [4.911, 2.234, 8.849], [9.001, 5.64, 6.813], [9.299, 8.952, 12.289], [5.216, 6.1, 6.626], [1.629, 1.094, 8.15], [2.144, 1.758, 11.432], [0.963, 3.523, 8.314], [4.257, 6.943, 12.807], [9.33, 7.184, 9.558], [6.133, 8.479, 14.532], [6.087, 0.216, 12.614], [9.016, 7.904, 13.515], [3.429, 5.334, 10.166], [4.014, 5.31, 12.732], [6.895, 1.321, 13.357], [6.573, 4.87, 8.719], [2.074, 9.091, 7.804], [6.78, 9.453, 11.819], [5.276, 0.9, 11.334], [2.95, 7.543, 19.949], [7.783, 8.478, 14.423], [8.21, 9.317, 11.14], [6.244, 4.941, 7.112], [4.938, 7.596, 7.154], [1.471, 7.997, 8.8], [6.199, 8.6, 7.426], [1.042, 6.544, 6.275], [1.518, 5.007, 5.992], [0.704, 3.779, 6.711], [7.952, 6.432, 20.121], [0.854, 1.294, 17.886], [6.32, 6.564, 23.691], [9.82, 4.041, 23.501], [6.337, 9.013, 21.418], [8.07, 5.449, 23.983], [8.066, 9.328, 25.437], [1.529, 2.582, 20.815], [6.32, 4.04, 23.499], [4.562, 2.674, 21.417], [2.819, 6.564, 23.692], [8.14, 7.889, 21.606], [4.569, 5.45, 23.983], [1.068, 0.201, 23.969], [8.073, 6.889, 25.503], [4.535, 10.435, 21.837], [9.819, 1.321, 23.683], [3.657, 2.236, 18.71], [7.811, 5.274, 21.757], [9.848, 5.91, 19.345], [7.519, 6.29, 17.906], [4.567, 9.329, 25.441], [4.57, 6.888, 25.506], [1.374, 5.306, 21.728], [6.317, 9.292, 23.487], [4.568, 4.075, 25.452], [9.82, 6.566, 23.681], [4.567, 1.633, 25.498], [9.82, 9.295, 23.485], [6.32, 8.039, 25.074], [4.62, 6.502, 20.283], [4.558, 5.225, 21.886], [2.819, 9.29, 23.487], [4.62, 1.123, 20.122], [7.897, 1.12, 19.94], [6.239, 10.381, 19.841], [9.814, 0.276, 19.993], [1.068, 5.449, 23.982], [9.82, 8.037, 25.068], [1.07, 4.075, 25.454], [1.069, 1.633, 25.5], [8.02, 2.568, 21.2], [2.819, 8.038, 25.074], [2.818, 1.316, 23.682], [1.126, 10.382, 21.772], [2.816, 9.01, 21.391], [9.819, 2.782, 25.081], [6.319, 2.782, 25.079], [6.16, 2.418, 19.408], [9.726, 9.181, 21.337], [8.068, 4.075, 25.455], [2.921, 10.359, 19.815], [2.818, 4.04, 23.498], [9.883, 9.426, 16.985], [6.273, 7.601, 19.924], [4.568, 0.2, 23.967], [1.064, 6.888, 25.503], [6.319, 1.316, 23.685], [4.839, 3.842, 18.568], [2.836, 3.893, 21.452], [8.069, 1.633, 25.502], [1.284, 6.345, 19.997], [7.984, 10.423, 21.76], [3.146, 4.905, 19.668], [0.834, 7.935, 21.158], [1.068, 9.328, 25.44], [1.218, 0.96, 19.903], [8.069, 0.203, 23.968], [4.584, 7.947, 21.76], [1.117, 7.417, 18.128], [6.477, 3.737, 21.428], [2.819, 2.782, 25.077], [5.563, 4.081, 16.792], [1.879, 0.903, 12.736], [4.085, 0.51, 16.268], [9.031, 8.283, 19.35], [9.625, 1.661, 13.188], [2.919, 7.601, 13.465], [6.025, 6.208, 16.771], [4.636, 6.196, 18.043], [6.126, 4.959, 19.817], [6.662, 3.994, 13.979], [1.84, 9.765, 15.04], [5.751, 8.296, 16.093], [1.532, 9.099, 13.407], [8.457, 1.345, 17.935], [9.875, 0.79, 16.854], [1.425, 5.135, 14.72], [5.375, 9.764, 13.824], [9.795, 7.53, 17.766]]}, "structure_after_r2SCAN": {"cell_angstrom": [10.5, 10.5, 31.0], "elements": "O O Si O Si O O O O O Si Si O O O O O O O Si O O Si O O O O O Si O O O O Si O Si O Si O O Si O O O Si O O O Si O Si Si Si Si Si O O O O O O O O O Si Si Si Si O Si O Si Hf O O O Hf Hf O O O O O O Hf Hf O O O O O O O O O O O O O O O Hf Hf O O Hf Hf O O Hf Hf O O O Hf O O Hf Hf Hf O Hf O O O O O Hf O O Hf Hf O Hf O O O O Hf Hf O O Hf Hf O O Cs O Cs O Te O O Cs O O Te O Te Cs O Te", "tags": "000100110111100000111011001101010000010101100100101111111100111110000000112212212121222121111221222222112111122221221122112121122211211112121112111111111111111111", "positions_angstrom": [[3.497, 2.172, 6.592], [4.709, 10.22, 8.919], [0.591, 2.062, 8.954], [7.453, 2.548, 9.812], [2.102, 1.363, 6.602], [1.678, 7.81, 5.494], [0.778, 2.121, 10.561], [2.929, 3.219, 11.753], [9.574, 1.588, 8.61], [8.72, 0.306, 10.688], [6.802, 4.011, 10.105], [9.096, 5.375, 11.894], [5.428, 3.863, 10.976], [1.025, 2.388, 5.936], [9.637, 4.157, 6.685], [4.038, 8.484, 6.146], [7.383, 0.137, 8.561], [5.687, 0.768, 6.752], [4.597, 7.441, 11.284], [3.962, 4.394, 11.385], [9.885, 6.258, 10.758], [10.448, 8.305, 9.227], [4.506, 0.998, 9.894], [7.771, 4.82, 11.097], [1.365, 6.654, 7.874], [8.922, 6.267, 8.305], [8.081, 8.125, 10.051], [2.306, 7.769, 10.151], [2.509, 8.99, 6.252], [-0.007, 7.891, 14.199], [2.26, 10.498, 5.727], [2.984, 1.003, 10.323], [4.19, 7.248, 8.522], [8.236, 1.189, 9.429], [9.948, 6.637, 5.959], [6.011, 10.142, 7.893], [7.526, 5.428, 6.265], [3.701, 6.956, 10.018], [5.747, 3.474, 6.666], [5.518, 7.291, 13.804], [4.978, 2.168, 7.206], [8.5, 6.488, 12.987], [9.916, 4.311, 12.689], [4.911, 2.234, 8.849], [9.001, 5.64, 6.813], [9.298, 8.937, 12.26], [5.216, 6.1, 6.626], [1.629, 1.094, 8.15], [2.132, 1.788, 11.443], [0.963, 3.523, 8.314], [4.282, 6.98, 12.82], [9.32, 7.189, 9.562], [6.132, 8.657, 14.522], [6.112, 0.303, 12.57], [9.008, 7.928, 13.511], [3.432, 5.365, 10.2], [4.102, 5.334, 12.747], [6.959, 1.436, 13.222], [6.573, 4.87, 8.719], [2.074, 9.091, 7.804], [6.779, 9.501, 11.802], [5.272, 0.934, 11.304], [3.086, 8.389, 20.181], [7.781, 8.551, 14.396], [8.205, 9.33, 11.127], [6.244, 4.941, 7.112], [4.938, 7.596, 7.154], [1.471, 7.997, 8.8], [6.199, 8.6, 7.426], [1.042, 6.544, 6.275], [1.518, 5.007, 5.992], [0.704, 3.779, 6.711], [8.049, 7.232, 20.4], [0.947, 1.99, 18.228], [6.406, 7.382, 23.995], [9.906, 4.859, 23.805], [6.428, 9.812, 21.722], [8.155, 6.267, 24.287], [8.151, 10.146, 25.741], [1.66, 3.433, 21.058], [6.405, 4.858, 23.804], [4.629, 3.499, 21.706], [2.905, 7.382, 23.997], [8.237, 8.692, 21.896], [4.654, 6.268, 24.287], [1.154, 1.019, 24.273], [8.158, 7.707, 25.807], [4.617, 11.236, 22.136], [9.904, 2.139, 23.987], [3.835, 3.001, 18.938], [7.904, 6.089, 22.044], [9.987, 6.787, 19.608], [7.688, 7.048, 18.22], [4.652, 10.147, 25.745], [4.655, 7.706, 25.81], [1.49, 6.168, 22.003], [6.402, 10.11, 23.792], [4.653, 4.893, 25.756], [9.905, 7.384, 23.985], [4.653, 2.451, 25.802], [9.905, 10.113, 23.79], [6.406, 8.857, 25.378], [4.735, 7.294, 20.542], [4.654, 6.056, 22.174], [2.905, 10.108, 23.791], [4.711, 1.945, 20.424], [7.98, 1.95, 20.313], [6.332, 11.197, 20.161], [9.889, 1.095, 20.338], [1.154, 6.267, 24.286], [9.905, 8.855, 25.372], [1.156, 4.893, 25.758], [1.154, 2.451, 25.804], [8.108, 3.363, 21.608], [2.905, 8.856, 25.378], [2.904, 2.134, 23.986], [1.223, 11.212, 22.092], [2.932, 9.822, 21.703], [9.905, 3.6, 25.385], [6.404, 3.6, 25.384], [6.286, 3.245, 19.802], [9.807, 9.984, 21.661], [8.153, 4.893, 25.76], [2.998, 11.185, 20.136], [2.903, 4.858, 23.802], [9.814, 10.307, 17.208], [6.376, 8.409, 20.204], [4.653, 1.018, 24.272], [1.15, 7.706, 25.808], [6.404, 2.134, 23.989], [4.99, 4.6, 18.838], [2.943, 4.748, 21.748], [8.154, 2.451, 25.806], [1.401, 7.211, 20.286], [8.067, 11.216, 22.081], [3.267, 5.738, 19.941], [0.96, 8.782, 21.46], [1.153, 10.146, 25.744], [1.294, 1.768, 20.267], [8.154, 1.021, 24.272], [4.678, 8.736, 22.036], [1.175, 8.453, 18.5], [6.568, 4.553, 21.744], [2.904, 3.6, 25.382], [5.897, 4.673, 17.128], [1.867, 0.939, 12.748], [3.548, -0.446, 17.341], [9.091, 9.131, 19.624], [9.651, 1.598, 13.357], [2.886, 7.568, 13.417], [6.338, 6.71, 16.955], [4.87, 6.834, 18.159], [6.238, 5.768, 20.114], [6.611, 4.019, 14.186], [1.899, 9.704, 15.058], [5.805, 8.612, 16.106], [1.547, 9.094, 13.426], [8.554, 2.257, 18.316], [9.922, 1.668, 17.215], [1.452, 4.998, 14.449], [5.388, 9.917, 13.796], [9.871, 8.396, 18.058]]}, "run_times": ["melt and quench of 2 cells with the learned potential PET-MAD, 64 runs (162 atoms): 2,031 to 5,428 s each on 4 vCPUs (AMD EPYC, Intel Xeon).", "r²SCAN relaxation, 127 runs (162 atoms): 138 to 1,164 s each on 16 vCPUs (AMD EPYC, Intel Xeon).", "HSE06 single point, 4 runs (162 atoms): 661 to 1,314 s each on 16 vCPUs (AMD EPYC, Intel Xeon)."]}